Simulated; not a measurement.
{"film": "amorphous In–Zn oxide (In:Zn = 1:2)", "defect": "an oxygen vacancy", "method": "Plane-wave PAW DFT in VASP 6.6.1, with the potentials In_d, Ga_d_GW, Zn, O and H, at 450 eV, in a periodic amorphous cell of about 72 metal atoms, made self-consistent at the one k-point (¼, ¼, ¼). Each run begins with a rough one in PBEsol, which in a charged cell gives a BRMIX warning, as it starts from neutral atoms. Every run is a single point at a structure that r²SCAN relaxed in our DFT code, in a cell that a learned potential had quenched. A defect's structure is a minimum from a search about one site. It needn't be the lowest there, nor its charge the stable one. The cell has one defect for about 100 O, and a uniform background cancels any charge. Its O are matched to the perfect film's by the least movement, which also names any vacant site, and a distance from the defect is from the nearest of that site and its H. r²SCAN and LAK are meta-GGAs, and HSE06 is a screened hybrid. A shift is a core electron's binding energy, as XPS sees it, less its element's mean in the perfect cell. An initial-state shift has no hole, and is that of the depth of r²SCAN's 1s level, for the metals too. A shift with the hole comes from the cost in total energy of taking an electron from one atom's O 1s, In 3d, Ga 2p or Zn 2p shell and out of the cell, while the valence electrons relax, without spin, and the atoms and the other core electrons are held. That cost less the 1s level's depth is set against its mean over eight O, or two atoms of that metal, drawn at random from the perfect cell, and the difference is added to the initial-state shift. A defect's cell is aligned with the perfect one on the levels of the half of the atoms that lie furthest from the defect. The atoms described are any hydroxyl's O, the nearest metal to any H on metal and, where electrons are trapped, the nearby metal or pair of metals whose spheres gain most s electrons in r²SCAN. Beside an H, those must also match the metals that hold the electrons in our DFT code. If that leaves no O or no metal, the most changed one is added, which is that within 4 Å whose 1s level the defect moves most, up or down. In, Ga and Zn count as bonded to O within 2.65, 2.35 and 2.5 Å, and to H within 2.45, 2.2 and 2.25, and H to O within 1.3.", "film's_making": "The film is modelled by 7 cubic, periodic and stoichiometric cells of 156 atoms, with no surface and no hydrogen of their own. A learned potential cooled each from a melt, at 10 K/ps from 1,900 to 700 K, at no pressure. 1 more of this film's cells was dropped for beginning to crystallise. r²SCAN relaxed the cells to zero pressure, though a cube keeps a shear stress of about 1 GPa, and aged them: it put a vacancy (neutral, and +2) or a proton at each O, or a hydride beside each metal atom, relaxed, undid that and relaxed again, and kept any form that was over 0.04 eV lower with no O–O or metal–metal bond. A wider search can still find lower ones. A sputtered or ALD film isn't made so, and its structure may differ.", "known_errors": "An initial-state shift can have the wrong sign beside a defect: in our first 450 or so defects, r²SCAN's hole added 0.4 to 1.0 eV at a hydroxyl, and took 0.3 to 1.0 eV from a metal with trapped electrons, 0.2 ± 0.1 from a hydride's metal and 0.1 ± 0.2 from an O beside a vacancy. Beside a charged defect that was alone, with no free carriers, the shifts would be roughly 0.2 eV higher for each positive charge and lower for each negative one, which can be 100% of them, and that isn't added. The few drawn atoms leave the zero of the shifts with a hole unsure by about 0.04 eV, or 8% of a shift of 0.5 eV. In five defects' cells, a cutoff of 600 eV or four k-points moved r²SCAN's shifts by at most 0.01 eV, or 2% of their mean size. Between gases, such shifts were within about 5% of those of PySCF with all electrons, though each metal had only two or three gases. No larger cell was tried, and no second code has repeated a film.", "lab_check": "Against hydroxyls' measured O 1s shifts in eight crystalline hydroxides and oxyhydroxides, r²SCAN's were 14% (0.16 eV) off on average, mostly too small, which passes our bar of 25%. LAK's and HSE06's were 12% off. In amorphous InGaZnO₄, ZnGa₂O₄ and ZnAl₂O₄, seven separations of O 1s from a metal's line, less the same in that metal's own oxide, were 92% (0.23 eV) off in r²SCAN, which misses that bar, though the sources themselves scatter by 0.1 to 0.3 eV. The shifts of metal–metal bonds in GaSe and InSe had the right sign and were 33% too small, but are too few for a test. No shift at a vacancy or a hydride was checked.", "series": "XPS shifts: oxygen vacancies in amorphous In–Zn oxide (In:Zn = 1:2)", "cell": {"name": "cell 7, site 108", "atoms_with_no_defect": "In24 Zn48 O84", "side_Å": 12.44, "film's_density_g/cm³": 6.17}, "charge": "0", "metals_about_the_vacant_site_in_the_perfect_film": "InZn3", "atoms_within_4_Å_of_the_defect_or_described_below,_by_their_numbers_in_this_cell,_xyz_in_Å": "the vacant site: 0.00 0.00 0.00; Zn 30: 1.48 0.05 0.92; In 4: 1.07 1.84 -1.03; Zn 31: -1.85 0.00 1.54; Zn 68: -0.38 -1.70 -2.09; O 105: -2.67 1.05 0.19; O 146: -0.76 1.68 -2.28; Zn 35: -2.32 0.63 -1.72; O 140: 1.32 0.19 2.85; O 82: 2.78 -1.36 0.81; O 88: 2.88 0.27 -1.59; O 98: -2.22 -1.24 -2.20; O 149: -2.23 -1.81 1.98; O 141: 0.49 -0.80 -3.44; O 127: 0.24 -3.40 -1.58; O 85: -1.66 0.97 3.23; Zn 51: 2.35 -0.79 -3.09", "about_this_form": ["In r²SCAN this form's highest filled level lies 0.3 to 0.7 eV under the conduction edge. ", "The perfect film here is a lower form of the cell, to which the search for this defect led, though the drawn atoms are the first form's."], "atoms": [{"line": "O 1s of atom 141", "is": "the most changed O within 4 Å", "neighbours_(and_how_many_O_each_metal_has)": "Zn at 1.84 Å (3 O), Zn at 1.89 Å (4 O), In at 2.02 Å (5 O)", "from_the_defect_Å": 3.56, "in_the_perfect_film": "Zn at 1.85 Å (3 O), Zn at 1.97 Å (4 O), In at 2.11 Å (5 O), In at 2.46 Å (6 O)", "moved_from_there_Å": 0.8, "initial-state_shift_in_r²SCAN_eV": -0.17, "of_which_the_change_from_the_perfect_film_eV": -0.45, "shift_with_the_hole_eV": {"r²SCAN": 0.05, "LAK": 0.04, "HSE06": 0.02}}, {"line": "In 3d of atom 4", "is": "a metal with a share of the trapped electrons", "neighbours": "O at 2.14, 2.22, 2.24 and 2.46 Å; nearest metal Zn at 2.69 Å", "from_the_defect_Å": 2.37, "in_the_perfect_film": "O at 2.07, 2.14, 2.20, 2.29, 2.31 and 2.46 Å; nearest metal Zn at 3.11 Å", "moved_from_there_Å": 0.39, "s_electrons_gained_in_r²SCAN": 0.14, "initial-state_shift_in_r²SCAN_eV": 0.51, "of_which_the_change_from_the_perfect_film_eV": 0.23, "shift_with_the_hole_eV": {"r²SCAN": 0.08, "LAK": 0.04, "HSE06": 0.02}}, {"line": "Zn 2p of atom 30", "is": "a metal with a share of the trapped electrons", "neighbours": "O at 1.92 and 1.94 Å; nearest metal In at 2.69 Å", "from_the_defect_Å": 1.75, "in_the_perfect_film": "O at 1.88, 1.92, 1.93 and 2.23 Å; nearest metal In at 3.11 Å", "moved_from_there_Å": 0.36, "s_electrons_gained_in_r²SCAN": 0.08, "initial-state_shift_in_r²SCAN_eV": 1.06, "of_which_the_change_from_the_perfect_film_eV": 0.98, "shift_with_the_hole_eV": {"r²SCAN": 0.44, "LAK": 0.37, "HSE06": 0.46}}], "other_atoms_within_4_Å": {"columns": "the atom (and its neighbours), its distance from the defect in Å, its initial-state shift in r²SCAN, and the change in that from the perfect film, in eV", "rows": ["Zn 31 (3 O, was 4 O) 2.41 0.95 0.85", "Zn 68 (3 O, was 4 O) 2.71 0.73 0.62", "O 105 (In2Zn2) 2.87 0.50 0.34", "O 146 (In2Zn2) 2.93 0.45 0.17", "Zn 35 (4 O) 2.96 0.22 0.16", "O 140 (Zn4) 3.15 0.28 0.07", "O 82 (In2Zn) 3.20 -0.21 0.07", "O 88 (In2Zn2, was In2Zn3) 3.30 -0.04 -0.28", "O 98 (InZn3) 3.37 0.28 0.23", "O 149 (Zn4) 3.49 0.30 0.21", "O 127 (InZn3) 3.76 0.49 0.20", "O 85 (InZn3) 3.76 0.49 0.07", "Zn 51 (4 O, was 3 O) 3.96 -0.19 -1.01"]}, "initial-state_shifts_in_r²SCAN_of_the_cell's_83_O": {"mean_change_from_the_perfect_film_of_the_10_within_4_Å_eV": 0.06, "greatest_eV": {"here": 0.67, "at_the_same_sites_in_the_perfect_film": 0.62}, "number_over_+0.8_eV": {"here": 0, "at_the_same_sites_in_the_perfect_film": 0}}, "mean_seconds_for_one_hole_on_16_vCPUs,_with_the_last_two_starting_from_r²SCAN's_orbitals": {"the start in PBEsol": 180, "r²SCAN": 295, "LAK": 357, "HSE06": 1835}, "run_times": ["r²SCAN ground state, with core levels and field gradients, in VASP, 2 runs (155 to 156 atoms): 237 to 452 s each on 16 vCPUs (AMD EPYC, Intel Xeon).", "single points with a core hole in r²SCAN, then LAK, then HSE06, in VASP, 3 runs (155 atoms): 2,037 to 2,985 s each on 16 vCPUs (AMD EPYC, Intel Xeon).", "LAK ground state, with core levels and field gradients, in VASP (155 atoms): 578 s on 16 vCPUs (AMD EPYC).", "HSE06 ground state, with core levels and field gradients, in VASP (155 atoms): 1,522 s on 16 vCPUs (AMD EPYC)."]}